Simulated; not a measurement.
{"formula": "CaSc3Cu8", "space_group": "P3m1", "property": "electric field gradients and quadrupole couplings", "method": {"name": "r²SCAN", "program": "dft", "known_error": "In our tests on 74 crystals, 83 quadrupole couplings of various elements lay typically 10% from the measured ones, and within 25% four times in five, though small ones can be far off."}, "notes": ["The gradients are for atoms at rest. Vzz is the tensor's principal value of largest size. A coupling is the size of eQVzz/h, for the isotope's tabulated quadrupole moment Q (Stone, IAEA, INDC(NDS)-0833, 2021). A site's number counts its element's sites in the structure's order."], "caution": "Some of these results are doubtful; see the notes after them.", "values": {"sites": {"Ca": {"Vzz_1e21_V_per_m2": 0.01}, "Sc1": {"Vzz_1e21_V_per_m2": -0.01}, "Sc2": {"Vzz_1e21_V_per_m2": -0.09, "asymmetry": 0.0, "isotope": "45Sc", "quadrupole_coupling_size_MHz": 0.479, "highest_NQR_line_MHz": 0.103}, "Sc3": {"Vzz_1e21_V_per_m2": -0.49, "asymmetry": 0.0, "isotope": "45Sc", "quadrupole_coupling_size_MHz": 2.63, "highest_NQR_line_MHz": 0.563}, "Cu1": {"Vzz_1e21_V_per_m2": -2.69, "asymmetry": 0.0, "Vzz_axis": "along c", "isotope": "63Cu", "quadrupole_coupling_size_MHz": 14.3, "highest_NQR_line_MHz": 7.17}, "Cu2": {"Vzz_1e21_V_per_m2": -4.34, "asymmetry": 0.0, "Vzz_axis": "along c", "isotope": "63Cu", "quadrupole_coupling_size_MHz": 23.1, "highest_NQR_line_MHz": 11.5}, "Cu3": {"Vzz_1e21_V_per_m2": -3.19, "asymmetry": 0.85, "Vzz_axis": "at 48° to its shortest bond (to Cu)", "isotope": "63Cu", "quadrupole_coupling_size_MHz": 16.9, "highest_NQR_line_MHz": 9.44}, "Cu4": {"Vzz_1e21_V_per_m2": -2.39, "asymmetry": 0.51, "Vzz_axis": "at right angles to c", "isotope": "63Cu", "quadrupole_coupling_size_MHz": 12.7, "highest_NQR_line_MHz": 6.61}}}, "structure": {"cell": {"a": 5.064, "c": 8.243}, "sites": [["Ca", "1a", 0, 0, 0], ["Sc", "1a", 0, 0, 0.3907], ["Sc", "1b", "1/3", "2/3", 0.4949], ["Sc", "1b", "1/3", "2/3", 0.8713], ["Cu", "1c", "2/3", "1/3", 0.4359], ["Cu", "1c", "2/3", "1/3", 0.9384], ["Cu", "3d", 0.4988, 0.5012, 0.1937], ["Cu", "3d", 0.8328, 0.1672, 0.683]], "relaxed_in": "r²SCAN", "starting_structure": "a calculated one from the Alexandria database"}, "ground_state": {"method": "r²SCAN", "program": "dft", "energy_above_hull_meV_per_atom": 44, "magnetic_order": "none"}, "notes_on_the_results": {"notes": ["By Löwdin's projections, Cu1's d orbitals hold 9.73 electrons, and dxy + dx²−y² − (dxz + dyz)/2 − dz² is −0.03, with z along the axis of Vzz; Cu2's d orbitals hold 9.74 electrons, and dxy + dx²−y² − (dxz + dyz)/2 − dz² is −0.02, with z along the axis of Vzz; Cu3's d orbitals hold 9.74 electrons, and dxy + dx²−y² − (dxz + dyz)/2 − dz² is −0.01, with z along the axis of Vzz. These counts move charge from anions to cations, so they compare only between sites with like neighbours, and to about 0.03 electron. A positive imbalance makes Vzz more positive, but uneven p orbitals, which aren't counted, often outweigh it.", "At Ca, Sc1, Sc2 and Sc3, a coarser mesh of k-points may change the gradient by up to a quarter, or by 0.04 × 10²¹ V/m² where it is small.", "At Ca the asymmetry comes out as 0.00, and 43Ca's coupling and highest NQR line as 0.011 and 0.002 MHz. Only Vzz is given as a value, and it shows only that the gradient is near zero, since in a metal so small a one may be mostly the k-mesh's noise.", "At Sc1 the asymmetry comes out as 0.00, and 45Sc's coupling and highest NQR line as 0.045 and 0.01 MHz. Only Vzz is given as a value, and it shows only that the gradient is near zero, since in a metal so small a one may be mostly the k-mesh's noise.", "Where the asymmetry is near 1, Vzz's sign and axis say little."]}, "run_times": {"this_property": ["r²SCAN single point with electric field gradients (12 atoms, 1,352 k-points): 27 s on 16 vCPUs (AMD EPYC).", "r²SCAN single point with electric field gradients (12 atoms, 576 k-points): 2.4 min on 4 vCPUs (Intel Xeon).", "r²SCAN single point (12 atoms, 576 k-points): 2.8 min on 4 vCPUs (Intel Xeon).", "Together these used 28 vCPU-minutes."]}}